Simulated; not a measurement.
{"formula": "AgCu2PS4", "space_group": "I-42m", "property": "point defect", "of": {"defect": "Sr on Ag's site"}, "method": {"name": "r²SCAN supercell at one k-point, searched from several starting structures in PBEsol, corrected for its size, and set against HSE06's band edges", "program": "VASP 6.6.1, with our DFT code for the band edges and the permittivity, and pydefect 0.10.1 for the correction"}, "notes": ["Charges from +1 to −1 were calculated, in a supercell of 48 atoms whose images lie 10.0 Å apart. There, at one mean-value k-point, away from Γ, VASP relaxed twelve defect structures with PBEsol, and then, with r²SCAN, the best at each charge that the defect held. A relaxation stops, often at its first step in the second functional, once it is predicted to gain under 4 meV more in the first or 8 meV in the second, and that gain is counted. One that runs out of steps may have up to 50 meV left. The size correction (after Kumagai and Oba) uses a static permittivity of 9.8 to 10.0 by axis.", "This Sr has its usual valence at a charge of +1, so at −1 the last electrons may be trapped on the host's atoms beside it. Only the nearest neighbours are listed, so longer bonds may be left out. HSE06 often makes so wide a gap too narrow, by a few tenths of an eV or, in the widest, by over 2 eV, so levels may lie further from one edge or both than is given, and one just inside the true gap may be missed. The edges' error also passes into the formation energies of charged states, and of those with a shallow or localised carrier.", "The remaining notes are on the crystal's structure and ground state.", "r²SCAN puts Cu's and Ag's filled d levels too high, so such a compound's gap is typically 0.6 to 1.1 eV too narrow, and can close."], "caution": "Some of these results are doubtful; see the notes after them.", "values": {"host_band_gap_eV": 2.53, "stable_charges": [1, -1], "transition_levels": [{"charges": "+1/-1", "above_valence_band_eV": 1.92, "below_conduction_band_eV": 0.62}], "formation_energy_with_fermi_level_at_valence_band_top_eV": {"+1": 0.73, "0": 2.9, "-1": 4.56}, "formation_energy_with_fermi_level_in_mid_gap_eV": 1.99, "growth_for_these_energies": {"favours_the_defect": "most", "chemical_potentials_from_elements_at_0_K_eV": {"Sr": -5.14, "Ag": -0.17}, "in_equilibrium_with": ["solid Ag₃PS₄ from the Materials Project", "solid Ag₇PS₆ from the Materials Project", "solid Sr₂P₂S₆ from the Materials Project"]}, "capture_of_a_carrier": {"charge_before": -1, "captures": "hole", "zero_phonon_line_eV": 1.66, "relaxation_energy_eV": 0.32, "mean_phonon_energy_meV": 24, "huang_rhys_factor": 13.5, "classical_barrier_to_nonradiative_capture_eV": 1.41, "emission_peak_if_radiative_eV": 1.34, "emission_width_at_300_K_eV": 0.31}}, "structure": {"cell": {"a": 5.503, "c": 9.73}, "sites": [["Ag", "2a", 0, 0, 0], ["Cu", "4d", 0, 0.5, 0.25], ["P", "2b", 0, 0, 0.5], ["S", "8i", 0.2139, 0.2139, 0.3722]], "relaxed_in": "r²SCAN", "starting_structure": "a calculated one from the Alexandria database"}, "ground_state": {"method": "r²SCAN", "program": "our DFT code", "energy_above_hull_meV_per_atom": 0, "magnetic_order": "none"}, "notes_on_the_results": {"notes": ["Aligned by the mean electrostatic potential, HSE06's valence-band top lies 0.70 eV below r²SCAN's, and its conduction-band bottom 0.19 eV above r²SCAN's, whose gap is 1.64 eV with the supercell's settings. Unless it is said below, a deep level stays put while those edges move, so its depth changes by that edge's shift.", "The level (+1/−1) takes more than one electron at once (negative U), and there the charge 0 lies 0.26 eV higher.", "At a charge of +1, it has 4 S at 2.82 Å, where Ag had 4 S at 2.55 Å. At a charge of −1, it has 4 S at 2.74 to 3.00 Å, 1 P at 3.07 Å and 2 Cu at 3.27 to 3.30 Å, where Ag had 4 S at 2.55 Å, and lies 0.8 Å off the site, and one S atom has moved 1.2 Å away from the defect's site.", "At a charge of −1 the defect can capture a hole from the valence-band top, which frees 1.66 eV. The atoms then move, by 5.3 amu^½ Å in mass-weighted distance, and give 0.32 eV to phonons, so the emission peaks at 1.34 eV. Of that relaxation, 0.03 eV is the correction for the cell's size, mostly for the ions' polarisation beyond it. The motion and its forces are only those within the cell. By the forces that set off that motion, the phonons' mean energy is 24 meV, and so the Huang–Rhys factor is 13. That makes the band 0.20 eV wide at half its height in the cold, and 0.31 eV at 300 K. The two states' parabolas cross 1.4 eV up, which is the classical barrier to capture without light. Any error in HSE06's gap passes into these energies. This capture is at the level (0/−1), 1.66 eV above the valence-band top and 0.87 eV below the conduction-band bottom. That isn't among the levels above, since the state at a charge of 0 misses being stable by 0.26 eV where it comes nearest. In that state, with one unpaired electron and 48% of the atoms' spin on one S and one P, it has 4 S at 2.75 to 2.88 Å, where Ag had 4 S at 2.55 Å, and lies 0.5 Å off the site, and one S atom has moved 0.8 Å away from the defect's site. Stiff modes rule the phonons' mean energy, so the Huang–Rhys factor is a lower bound. In our tests in GaN, this method's emission peaks were 0.15 to 0.9 eV too low.", "At a charge of −1 at least one starting structure didn't settle, or rearranged the whole cell, and is left out.", "Another form of this crystal is 2 meV per atom lower, so this one may be unstable to a distortion that this supercell can't hold."], "on_the_method": {"known_error": "Twenty donors' levels were 0.15 eV from measured ones on average, but the seven deeper than 0.1 eV were 0.4 off and the worst 1.4; formation energies were 0.5 eV off for Schottky and Frenkel pairs, nearly all in halides, and a like calculation of neutral oxygen vacancies was 0.8 eV off."}}, "run_times": {"this_property": ["Our DFT code, r²SCAN single point (8 atoms, 75 k-points): 4 s on 4 vCPUs (AMD EPYC).", "Our DFT code, HSE06 single point with band energies (8 atoms, 75 k-points, bands at 3 k-points): 39 s on 16 vCPUs (AMD EPYC).", "Our DFT code, r²SCAN single point with band energies (8 atoms, 147 k-points, bands at 4 k-points): 10 s on 4 vCPUs (AMD EPYC).", "Our DFT code, r²SCAN DFPT Γ-point phonons, permittivity and Born charges with their ground state (8 atoms, 5×5×5 k-mesh, further k-points of its own for the field's response): 34 s on 16 vCPUs (AMD EPYC).", "pydefect, finite-size charge corrections, 12 runs: 2 to 5 s each on 4 vCPUs (AMD EPYC), summing to 31 s.", "Its runs, timed or not, include those on the perfect crystal, and any on an element, but not those behind its hull of competing phases."]}}